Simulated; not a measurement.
{"formula": "Ca2(C2O4)Cl2·2H2O", "space_group": "C2/m", "property": "dielectric response", "method": {"name": "r²SCAN perturbation theory, at 0 K", "program": "dft"}, "notes": ["Harmonic stretches of bonds to H lie several per cent above the real ones.", "Any group that turns in the real crystal, and would add to the static permittivity, is held here in one orientation.", "The indices and the reflectance, at normal incidence, hold well below the gap and above the vibrations, and the polarisability is by Clausius and Mossotti's relation. A single permittivity is a mean over directions, and the single index and the reflectance follow from the mean electronic permittivity. The principal indices are listed lowest first, and the birefringence is their spread.", "Tensors have x along a and y in the plane of a and b, and a Born tensor is that of the atom at its site's listed position, with a row for each direction of the field. An element's sites are numbered in the structure's order.", "The listed frequencies are harmonic, at Γ and transverse, with each degenerate set given once. Stability away from Γ wasn't calculated.", "The remaining notes are on the crystal's structure and ground state.", "The gap in r²SCAN is typically 20 to 30% too narrow, by our tests."], "structure": {"cell": {"a": 9.779, "b": 7.346, "c": 6.931, "beta": 130.84}, "sites": [["Ca", "4i", 0.1364, 0, 0.8866], ["H", "8j", 0.0903, 0.2722, 0.5282], ["C", "4g", 0, 0.3942, 0], ["O", "4h", 0, 0.1895, 0.5], ["O", "8j", 0.1108, 0.3178, 0.9916], ["Cl", "4i", 0.2362, 0, 0.3784]], "relaxed_in": "r²SCAN", "starting_structure": "a measured one from the Crystallography Open Database"}, "values": {"static_permittivity": 6.3, "electronic_permittivity": 2.77, "ionic_permittivity": 3.53, "refractive_index": 1.66, "principal_refractive_indices": [1.589, 1.672, 1.73], "birefringence": 0.141, "reflectance_below_the_gap": 0.062, "electronic_polarisability_Å3_per_formula_unit": 16.7, "static_permittivity_tensor": [[6.45, 0, -0.34], [0, 6.29, 0], [-0.34, 0, 6.15]], "electronic_permittivity_tensor": [[2.99, 0, 0.04], [0, 2.79, 0], [0.04, 0, 2.53]], "born_charges_e": [{"site": "Ca", "mean": 2.49, "tensor": [[2.74, 0, 0.07], [0, 2.39, 0], [0.01, 0, 2.34]]}, {"site": "H", "mean": 0.6, "tensor": [[0.73, 0.32, 0.1], [0.36, 0.69, 0.12], [0.13, 0.16, 0.4]]}, {"site": "C", "mean": 1.6, "tensor": [[2.84, 0, -0.07], [0, 1.34, 0], [-0.05, 0, 0.62]]}, {"site": "O1", "mean": -1.23, "tensor": [[-1.37, 0, 0], [0, -1.23, 0], [-0.08, 0, -1.09]]}, {"site": "O2", "mean": -1.46, "tensor": [[-2.22, 0.59, -0.02], [0.28, -1.41, -0.05], [-0.02, -0.07, -0.76]]}, {"site": "Cl", "mean": -1.14, "tensor": [[-1.22, 0, -0.16], [0, -1.06, 0], [-0.1, 0, -1.14]]}], "infrared_active_frequencies_cm-1": [138, 149, 166, 177, 195, 220, 244, 253, 271, 296, 406, 512, 551, 696, 775, 780, 1339, 1620, 1624, 3439, 3480], "permittivity_that_each_adds": [0.16, 0.43, 0.39, 0.55, 0.24, 0.39, 0.01, 0.75, 0.17, 0.03, 0.01, 0.09, 0.06, 0.0, 0.08, 0.03, 0.03, 0.02, 0.08, 0.02, 0.02], "other_optical_frequencies_cm-1": [111, 142, 155, 156, 170, 176, 209, 219, 230, 242, 258, 334, 501, 501, 613, 696, 764, 855, 906, 1465, 1638, 1642, 3448, 3463], "highest_polar_longitudinal_frequency_cm-1": 3517}, "measured": ["The measured refractive index is 1.645, the middle of three principal indices (quoted by Jambor et al., American Mineralogist, 2002).", "An index that is measured with visible or near-infrared light lies above its long-wavelength limit, and the more so the nearer the light is to the gap.", "Measured: highest zone-centre phonon 3351 cm⁻¹ (powder, FTIR in KBr pellet).", "Measured: refractive index 1.565 (at 589 nm, least principal value, optical mineralogy).", "Measured: refractive index 1.725 (at 589 nm, greatest principal value, optical mineralogy)."], "ground_state": {"method": "r²SCAN", "program": "dft", "energy_above_hull_meV_per_atom": 2, "magnetic_order": "none"}, "notes_on_the_results": {"notes": ["Of the 3.53 that the ions add to the mean permittivity, 0.75 comes from the vibration at 253 cm⁻¹ (kinetic energy 44% Ca and 37% O), 0.55 from that at 177 cm⁻¹ (40% O, 36% Ca and 20% C) and 0.43 from that at 149 cm⁻¹ (64% Cl, 17% Ca and 15% O). The lowest vibration that adds 0.1 or more is at 138 cm⁻¹ (45% Cl, 32% O and 12% Ca), and adds 0.16. The polar vibrations' mean frequency, weighted by what each adds and taken over inverse squares, is 199 cm⁻¹.", "The lowest optical vibration's kinetic energy is 68% Cl and 29% O, and the highest one's 93% H.", "The structure's symmetry forbids piezoelectricity."], "on_the_method": {"known_error": "In our tests against measurements, in r²SCAN, electronic permittivities of main-group and closed-shell compounds were typically 4% too high (65 crystals), and static ones under 20 were 4% off (85, mostly measured at room temperature), but no tested crystal was molecular or hydrogen-bonded."}}, "run_times": {"this_property": ["r²SCAN DFPT Γ-point phonons, permittivity and Born charges with their ground state (16 atoms, 45 k-points, further k-points of its own for the field's response): 18 s on 16 vCPUs (AMD EPYC)."]}}